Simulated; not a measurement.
{"formula": "Ca3Ga2Si3O12", "space_group": "Ia-3d", "property": "phonon spectrum", "method": {"name": "harmonic phonons by finite displacements in r²SCAN", "program": "The DFT code for the forces and phonopy 4.13 for the interpolation, with our own scripts for the force constants and sums", "known_error": "In our tests of r²SCAN on insulators without moments, the highest optical frequency at Γ, without any longitudinal shift, was typically 1.3% from the measured one (91 crystals) and the entropy at 298 K 1.2% (62), with nine in ten within about 6 and 4%, but one soft polar mode was 30% too low."}, "notes": ["The force constants are from frozen waves at 3 distinct wavevectors, on a superlattice that is at least 20 Å across.", "The LO–TO splitting is from Born charges and ε∞ found by perturbation theory with r²SCAN.", "The sums over the modes are given whether or not the crystal survives to each temperature, and leave out anharmonicity and thermal expansion.", "An instability between the calculated wavevectors could be missed, as could a weak one to a uniform strain.", "The Debye temperature is that of a Debye spectrum with the same mean frequency, and can lie far from the usual one, which rests on the sound waves.", "The dispersion's lines are in the reciprocal axes of the conventional cell, and run from Γ up to the wave that doubles the primitive cell. A point with * is interpolated, which is least sure for the lowest branches, and can make a real mode imaginary. At ζ = 0 the longitudinal modes have their shift for that direction. Only the lowest and the highest modes are listed, and … stands for the rest.", "The remaining notes are on the crystal's structure and ground state.", "The gap in r²SCAN is typically 20 to 30% too narrow, by our tests."], "values": {"has_imaginary_modes": false, "highest_frequency_cm-1": 999, "optical_frequencies_at_gamma_cm-1": [130, 130, 130, 133, 133, 133, 149, 149, 149, 156, 156, 156, 157, 171, 171, 171, 175, 175, 175, 175, 175, 177, 177, 184, 184, 184, 186, 190, 190, 190, 193, 193, 193, 208, 208, 208, 212, 212, 212, 219, 219, 219, 231, 231, 231, 235, 235, 235, 239, 239, 239, 241, 241, 241, 260, 260, 260, 267, 267, 267, 274, 274, 274, 275, 281, 281, 281, 287, 287, 287, 287, 287, 287, 290, 290, 290, 290, 290, 304, 304, 313, 313, 313, 315, 315, 315, 318, 318, 329, 329, 329, 333, 333, 333, 333, 333, 333, 336, 343, 345, 345, 345, 356, 356, 356, 359, 359, 359, 367, 367, 367, 368, 368, 368, 370, 370, 370, 370, 375, 375, 375, 376, 376, 383, 383, 383, 388, 388, 393, 393, 393, 416, 416, 426, 427, 431, 443, 443, 443, 455, 455, 455, 458, 458, 458, 486, 486, 486, 487, 487, 487, 488, 488, 488, 499, 499, 499, 502, 502, 509, 509, 509, 518, 518, 528, 547, 547, 547, 554, 556, 556, 556, 558, 558, 558, 568, 568, 568, 576, 576, 590, 590, 590, 597, 597, 609, 609, 609, 621, 804, 804, 804, 817, 817, 817, 822, 822, 825, 825, 825, 830, 830, 830, 838, 838, 838, 842, 842, 842, 843, 846, 846, 847, 847, 847, 860, 860, 860, 868, 873, 873, 878, 878, 878, 884, 884, 898, 898, 898, 919, 919, 919, 961, 973, 998, 998, 998], "frequencies_at_zone_boundary_cm-1": {"N": [87, 87, 93, 93, 131, 131, 137, 137, 140, 140, 141, 141, 147, 147, 153, 153, 153, 153, 162, 162, 175, 175, 181, 181, 182, 182, 187, 187, 189, 189, 197, 197, 197, 197, 201, 201, 206, 206, 210, 210, 218, 218, 222, 222, 226, 226, 234, 234, 234, 234, 241, 241, 244, 244, 245, 245, 251, 251, 255, 255, 258, 258, 262, 262, 266, 266, 266, 266, 276, 276, 278, 278, 280, 280, 286, 286, 296, 296, 299, 299, 305, 305, 306, 306, 312, 312, 312, 312, 326, 326, 328, 328, 332, 332, 333, 333, 336, 336, 343, 343, 346, 346, 347, 347, 351, 351, 354, 354, 358, 358, 361, 361, 362, 362, 367, 367, 369, 369, 374, 374, 374, 374, 380, 380, 380, 380, 385, 385, 386, 386, 404, 404, 407, 407, 415, 415, 426, 426, 431, 431, 442, 442, 446, 446, 458, 458, 477, 477, 481, 481, 483, 483, 486, 486, 492, 492, 492, 492, 496, 496, 504, 504, 504, 504, 519, 519, 530, 530, 543, 543, 550, 550, 555, 555, 558, 558, 560, 560, 561, 561, 582, 582, 592, 592, 597, 597, 599, 599, 601, 601, 611, 611, 812, 812, 816, 816, 817, 817, 819, 819, 823, 823, 826, 826, 830, 830, 836, 836, 837, 837, 838, 838, 843, 843, 851, 851, 856, 856, 861, 861, 863, 863, 872, 872, 875, 875, 880, 880, 896, 896, 911, 911, 936, 936, 971, 971, 980, 980, 999, 999], "H": [111, 111, 111, 111, 111, 111, 117, 117, 117, 117, 120, 120, 165, 165, 165, 165, 165, 165, 172, 172, 172, 172, 186, 186, 186, 186, 186, 186, 196, 196, 196, 196, 203, 203, 203, 203, 203, 203, 208, 208, 208, 208, 208, 208, 210, 210, 227, 227, 227, 227, 227, 227, 248, 248, 250, 250, 250, 250, 268, 268, 268, 268, 268, 268, 268, 268, 288, 288, 288, 288, 288, 288, 293, 293, 293, 293, 293, 293, 297, 297, 297, 297, 302, 302, 312, 312, 312, 312, 312, 312, 331, 331, 331, 331, 331, 331, 336, 336, 336, 336, 336, 336, 350, 350, 350, 350, 354, 354, 354, 354, 354, 354, 358, 358, 369, 369, 369, 369, 369, 369, 385, 385, 385, 385, 385, 385, 387, 387, 387, 387, 390, 390, 420, 420, 420, 420, 420, 420, 431, 431, 431, 431, 431, 431, 474, 474, 474, 474, 474, 474, 481, 481, 481, 481, 492, 492, 504, 504, 504, 504, 504, 504, 514, 514, 514, 514, 514, 514, 551, 551, 551, 551, 551, 551, 558, 558, 558, 558, 566, 566, 583, 583, 583, 583, 583, 583, 607, 607, 607, 607, 607, 607, 806, 806, 806, 806, 823, 823, 823, 823, 823, 823, 840, 840, 840, 840, 840, 840, 840, 840, 840, 840, 844, 844, 844, 844, 844, 844, 861, 861, 861, 861, 861, 861, 868, 868, 902, 902, 902, 902, 902, 902, 950, 950, 980, 980, 980, 980, 980, 980]}, "dispersion_cm-1": {"(ζ, 0, 0)": {"ζ = 0": [0, 0, 0, 130, 130, 131, 133, 133, 133, 149, 149, 150, 156, 156, 156, 157, 171, 171, 171, 175, 175, 175, 175, 175, 177, 177, 184, 184, 184, 186, 190, 190, "…", 919, 919, 919, 961, 973, 986, 998, 998, 998], "ζ = 1/2*": [63, 63, 113, 119, 124, 125, 125, 128, 133, 133, 136, 142, 142, 148, 148, 157, 158, 167, 174, 174, 177, "…", 966, 975, 983, 992, 992, 994], "ζ = 1": [111, 111, 111, 111, 111, 111, 117, 117, 117, 117, 120, 120, 165, 165, 165, 165, 165, 165, 172, 172, 172, 172, 187, 187, 187, 187, 187, 187, 196, 196, 196, 196, 203, 203, 203, 203, 203, 203, 208, 208, 208, 208, 208, 208, 210, 210, 227, 227, 227, 227, 227, 227, 248, 248, 250, 250, 250, 250, 267, 267, 268, 268, 268, 268, 268, 268, "…", 861, 861, 861, 861, 861, 861, 867, 867, 902, 902, 902, 902, 902, 902, 950, 950, 980, 980, 980, 980, 980, 980]}, "(ζ, ζ, 0)": {"ζ = 0": [0, 0, 0, 130, 130, 131, 133, 133, 133, 149, 149, 150, 156, 156, 156, 157, 171, 171, 171, 175, 175, 175, 175, 175, 177, 177, 184, 184, 184, 186, 190, 190, "…", 919, 919, 919, 961, 973, 986, 998, 998, 998], "ζ = 1/4*": [45, 48, 80, 119, 128, 130, 132, 135, 135, 138, 146, 146, 149, 150, 151, 156, "…", 974, 981, 992, 999, 999], "ζ = 1/2": [87, 87, 93, 93, 131, 131, 137, 137, 140, 140, 141, 141, 147, 147, 153, 153, 153, 153, 162, 162, 175, 175, 181, 181, 182, 182, 187, 187, 189, 189, "…", 911, 911, 936, 936, 971, 971, 980, 980, 999, 999]}, "(ζ, ζ, ζ)": {"ζ = 0": [0, 0, 0, 130, 130, 131, 133, 133, 133, 149, 149, 150, 156, 156, 156, 157, 171, 171, 171, 175, 175, 175, 175, 175, 177, 177, 184, 184, 184, 186, 190, 190, "…", 919, 919, 919, 961, 973, 986, 998, 998, 998], "ζ = 1/2*": [103, 103, 103, 103, 114, 114, 114, 114, 150, 150, 150, 150, 152, 152, 152, 152, 164, 164, 164, 164, 166, 166, 166, 166, 192, 192, 192, 192, 193, 193, 193, 193, 204, 204, 204, 204, 209, 209, 209, 209, 216, 216, 216, 216, 228, 228, 228, 228, 237, 237, 237, 237, 243, 243, 243, 243, 249, 249, 249, 249, "…", 872, 872, 872, 872, 881, 881, 881, 881, 898, 898, 898, 898, 952, 952, 952, 952, 993, 993, 993, 993], "ζ = 1": [111, 111, 111, 111, 111, 111, 117, 117, 117, 117, 120, 120, 165, 165, 165, 165, 165, 165, 172, 172, 172, 172, 187, 187, 187, 187, 187, 187, 196, 196, 196, 196, 203, 203, 203, 203, 203, 203, 208, 208, 208, 208, 208, 208, 210, 210, 227, 227, 227, 227, 227, 227, 248, 248, 250, 250, 250, 250, 267, 267, 268, 268, 268, 268, 268, 268, "…", 861, 861, 861, 861, 861, 861, 867, 867, 902, 902, 902, 902, 902, 902, 950, 950, 980, 980, 980, 980, 980, 980]}}, "density_of_states": {"bin_width_cm-1": 50, "percent_of_modes": [0, 1, 5, 9, 9, 10, 10, 11, 5, 7, 4, 7, 2, 0, 0, 0, 10, 6, 2, 2]}, "mean_frequency_cm-1": 448, "mean_frequency_by_element_cm-1": {"Ca": 245, "Ga": 232, "Si": 579, "O": 502}, "debye_temperature_of_the_mean_frequency_K": 860, "widest_gap_cm-1": 183, "branch_groups": [{"branches": 192, "range_cm-1": [0, 621], "kinetic_energy_percent": {"O": 58, "Ca": 19, "Ga": 12, "Si": 11}}, {"branches": 48, "range_cm-1": [804, 999], "kinetic_energy_percent": {"O": 67, "Si": 32}}], "zero_point_energy_meV_per_atom": 83.3, "vibrational_free_energy_meV_per_atom": {"50 K": 83, "100 K": 83, "200 K": 77, "298 K": 65, "600 K": -4, "1000 K": -148}, "vibrational_entropy_J_per_K_mol_atoms": {"50 K": 0.4, "100 K": 2.4, "200 K": 8.6, "298 K": 14.5, "600 K": 28.5, "1000 K": 40.3}, "isochoric_heat_capacity_J_per_K_mol_atoms": {"50 K": 1.2, "100 K": 5.3, "200 K": 12.8, "298 K": 17.1, "600 K": 22.2, "1000 K": 23.9}, "isochoric_specific_heat_at_298_K_J_per_g_K": 0.638, "mean_on_site_force_constant_N_per_m": {"Ca": 164, "Ga": 266, "Si": 686, "O": 286}, "rms_displacement_along_one_axis_at_298_K_Å": {"Ca": 0.071, "Ga": 0.06, "Si": 0.055, "O": 0.068}, "rms_displacement_along_one_axis_at_0_K_Å": {"Ca": 0.045, "Ga": 0.035, "Si": 0.039, "O": 0.051}}, "structure": {"cell": {"a": 11.982}, "sites": [["Ca", "24c", 0.125, 0, 0.25], ["Ga", "16a", 0, 0, 0], ["Si", "24d", 0.375, 0, 0.25], ["O", "96h", 0.0388, 0.0477, 0.6542]], "relaxed_in": "r²SCAN", "starting_structure": "a calculated one from the Materials Project"}, "ground_state": {"method": "r²SCAN", "program": "dft", "energy_above_hull_meV_per_atom": 0, "magnetic_order": "none"}, "notes_on_the_results": {"notes": ["The optical frequencies at Γ are without the shift of the longitudinal modes, which takes none above the highest.", "The zone's boundary is listed only where a wave doubles the cell. The softest mode there has 31% of its kinetic energy on Ga, 30% on O, 25% on Ca and 13% on Si, and moves the atoms mostly across the wavevector."]}, "run_times": {"this_property": ["r²SCAN single point (80 atoms, 16 k-points): 59 s on 4 vCPUs (AMD EPYC).", "r²SCAN single point, 18 runs: from 28 s (80 atoms, 16 k-points) to 82 s (160 atoms, 2×2×2 k-mesh) on 16 vCPUs (AMD EPYC), summing to 14 min.", "r²SCAN single point, 31 runs (160 atoms, 8 k-points): 32 s to 2.4 min each on 16 vCPUs, summing to 33 min.", "r²SCAN DFPT permittivity and Born charges with their ground state (80 atoms, 3×3×3 k-mesh, further k-points of its own for the field's response): 94 s on 16 vCPUs (AMD EPYC).", "phonopy, phonon spectrum and thermal properties from given force constants (80 atoms): 16 s on 4 vCPUs (AMD EPYC).", "phonopy, phonon density of states from given force constants (80 atoms): 6 s on 4 vCPUs (AMD EPYC).", "phonopy, phonon dispersion from given force constants (80 atoms): 5 s on 4 vCPUs (AMD EPYC).", "Together these used 13 vCPU-hours."]}}